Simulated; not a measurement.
{"formula": "Zn6Ga2Al", "space_group": "C2/m", "property": "Bader charges", "method": {"name": "r²SCAN, with Bader's analysis of the density", "program": "our DFT code", "known_error": "In our tests on over 100 crystals, our DFT code's and VASP's mean charges of an element differed by 0.01 e in the median, and by about 0.3 e at most, in perchlorates, where our DFT code's match a calculation with all the electrons."}, "notes": ["Sites are numbered by element in the order of the structure's list, and are given only where an element's atoms differ by 0.05 e or more.", "A Bader charge is not an oxidation state: in a salt it's usually smaller, and in an alloy it also counts how the atoms share the space.", "Our own script averages the atoms' charges, and gives any maximum of the density on a bond between two like atoms of a non-metal or metalloid to those atoms.", "Electrons between the atoms, as in an electride, count as an atom's unless the density has a maximum there."], "caution": "The crystal's structure or ground state is in some doubt; see the notes after the results.", "values": {"mean_charges_e": {"Zn": -0.09, "Ga": -0.21, "Al": 0.97}, "charges_of_unlike_sites_e": {"Zn1": -0.03, "Zn2": -0.12}, "mean_basin_volumes_Å3": {"Zn": 15.9, "Ga": 20.1, "Al": 12.0}}, "structure": {"cell": {"a": 8.063, "b": 5.01, "c": 7.295, "beta": 89.39}, "sites": [["Zn", "4i", 0.2551, 0, 0.5058], ["Zn", "8j", 0.0106, 0.2496, 0.6847], ["Ga", "4i", 0.3322, 0, 0.9471], ["Al", "2a", 0, 0, 0]], "relaxed_in": "r²SCAN", "starting_structure": "a calculated one from the Alexandria database"}, "ground_state": {"method": "r²SCAN", "program": "our DFT code", "energy_above_hull_meV_per_atom": 73, "magnetic_order": "none"}, "notes_on_the_results": {"notes": ["The remaining notes are on the crystal's structure and ground state.", "The crystal's relaxation moved far from the starting structure.", "Another structure of this formula, one from Alexandria in space group P-1, lies 12 meV per atom below the crystal."]}, "run_times": {"this_property": ["Our DFT code, r²SCAN single point with Bader charges (9 atoms, 640 k-points): 22 s on 16 vCPUs (Intel Xeon)."]}}